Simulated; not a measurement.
{"formula": "PrRuSi2", "space_group": "P2_1/m", "property": "relaxed structure and formation energy", "method": {"name": "r²SCAN", "program": "our DFT code", "known_error": "On compounds of trivalent lanthanides with 4f in the core in our tests, it missed measured volumes by 1.5% and five formation enthalpies by 0.1 eV per atom on average. Its competing phases and elements may have used one too. Put on one zero, their energies agreed within 0.13 meV per atom in nine of ten, but about one magnetic run in fifty ended in another state."}, "notes": ["A learned potential took the relaxation's first steps, and DFT finished it. No distortion of lower symmetry was looked for, except any that an order of spins or orbitals brings, so the crystal may be unstable against one.", "The hull is built from a list of measured and predicted phases of these elements, in the same method. Most of those were relaxed by a learned potential and then loosely by DFT, which in a few left the potential's cell as it was.", "The states at the Fermi level are averaged over about 0.1 eV.", "A label such as Si1 counts that element's sites, in the structure's order.", "The formation energy is relative to double hcp Pr, hcp Ru and diamond Si.", "Pr is calculated as trivalent, with its 4f electrons held in the core, so their moment and levels are left out. Its PAW file is pslibrary's, regenerated with an added f projector that was set by agreement with VASP.", "Holding 4f in the core leaves false steps in formation energy from one lanthanide to the next. The energy above the hull mostly cancels these steps. A frozen 4f shell overstates the lanthanides' contraction. In our r²SCAN tests against measured cells, insulators' volumes were typically 2% too large with Pr or Nd and 1 to 2% too small with Dy to Tm, against 0.5% too large with Y, La or Lu."], "caution": "Some of these results are doubtful; see the notes after them.", "structure": {"cell": {"a": 4.494, "b": 4.101, "c": 8.317, "beta": 102.31}, "sites": [["Pr", "2e", 0.09, 0.25, 0.2015], ["Ru", "2e", 0.3804, 0.25, 0.6114], ["Si", "2e", 0.4624, 0.25, 0.9072], ["Si", "2e", 0.8307, 0.25, 0.5066]], "relaxed_in": "r²SCAN", "before_relaxation": {"source": "a measured one from the Crystallography Open Database", "space_group": "P2_1/m", "cell": {"a": 4.471, "b": 4.056, "c": 8.272, "beta": 102.28}, "sites": [["Pr", "2e", 0.0878, 0.25, 0.2012], ["Ru", "2e", 0.3821, 0.25, 0.6123], ["Si", "2e", 0.4664, 0.25, 0.9101], ["Si", "2e", 0.8303, 0.25, 0.5074]]}}, "values": {"formation_energy_eV_per_atom": -0.88, "energy_above_hull_meV_per_atom": 0, "band_gap_eV": 0.0, "states_at_fermi_level_per_eV_per_atom": 0.39, "unenhanced_sommerfeld_coefficient_mJ_per_K2_per_mol_of_atoms": 0.92, "density_g_per_cm3": 6.61, "volume_Å3_per_atom": 18.72, "magnetic_order_without_4f_moments": "none", "dimensions_of_bonding": 3, "is_polar": false, "nearest_neighbours_Å": {"Ru–Si": 2.37, "Pr–Si": 3.01}, "neighbours": {"Pr": "9 Si at 3.01 to 3.32 Å, 5 Ru (2 at 3.27, 1 at 3.38 and 2 at 3.54 Å) and 2 Pr at 3.86 Å [1 more Si at 3.73 Å]", "Ru": "5 Si at 2.37 to 2.44 Å, 2 Ru at 3.11 Å and 5 Pr (2 at 3.27, 1 at 3.38 and 2 at 3.54 Å)", "Si1": "1 Ru at 2.41 Å, 2 Si at 2.55 Å and 6 Pr at 3.14 to 3.32 Å", "Si2": "4 Ru (1 at 2.37, 2 at 2.38 and 1 at 2.44 Å), 2 Si at 2.57 Å and 3 Pr (1 at 3.01 and 2 at 3.14 Å) [1 more Pr at 3.73 Å]"}, "lowest_mixture_of_other_formulas": [{"formula": "Pr2Ru3Si5", "space_group": "P4/mnc", "share_of_atoms": 0.625, "formation_energy_eV_per_atom": -0.851, "structure_is_by_analogy": true}, {"formula": "Pr3Si4", "space_group": "Immm", "share_of_atoms": 0.219, "formation_energy_eV_per_atom": -0.771, "structure_is_from": "Alexandria"}, {"formula": "PrRu2Si2", "space_group": "I4/mmm", "share_of_atoms": 0.156, "formation_energy_eV_per_atom": -0.931, "structure_is_from": "the Materials Project"}], "energy_above_that_mixture_meV_per_atom": -34}, "measured": ["Measured at an unlisted temperature: a = 4.471 Å, b = 4.056 Å, c = 8.272 Å and β = 102.28° (Journal of Alloys and Compounds 368, 269, 2004; COD 1533079). The relaxed volume is 2.2% larger. In the measured cell, the relaxed fractional coordinates put every atom within 0.03 Å of its measured place.", "Measured: volume 18.32 Å³/atom (diffraction)."], "notes_on_the_results": {"notes": ["Learned potentials relaxed some other structures of this formula and put them higher, and DFT didn't calculate them, so one may still be lower. The nearest is in space group Cmcm, and is estimated to lie about 30 meV per atom higher.", "The relaxed crystal is itself among the listed phases, one from the Materials Project, and the Materials Project or the COD lists a sample in its space group.", "No lower state came from starting with parallel or opposed spins."]}, "run_times": {"relaxation_and_ground_state": ["Our DFT code, r²SCAN single point, 7 runs (8 atoms): from 10 s (60 k-points, spin-polarised) to 21 s (224 k-points, spin-polarised, light settings) on 4 vCPUs (AMD EPYC), summing to 1.8 min.", "Our DFT code, r²SCAN single point, 5 runs: from 9 s (8 atoms, 594 k-points) to 16 s (16 atoms, 120 k-points, spin-polarised, light settings) on 16 vCPUs (AMD EPYC), summing to 60 s.", "Our DFT code, r²SCAN relaxation (8 atoms, 270 k-points, 8 steps): 11 s on 16 vCPUs (AMD EPYC).", "Our DFT code, r²SCAN single point with band energies (8 atoms, 320 k-points, bands at 421 k-points): 11 s on 16 vCPUs (AMD EPYC).", "Together these used 29 vCPU-minutes."]}}